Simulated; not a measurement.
{"property": "how strain changes a hop's barrier", "host": "zircon-type HfSiO4", "formula": "HfSiO4", "defect": "an interstitial Ag", "symbol": "Ag_i", "method": "Plane-wave PAW DFT, in a supercell of 180 sites with one k-point away from Γ, Gaussian smearing of 0.01 eV and no symmetry, at 0 K and without vibrations, dispersion or spin–orbit coupling. The starts are the lowest form and the highest saddle of the lowest path for long-range travel that a search with elastic bands had found in r²SCAN, without strain and with an older build. r²SCAN relaxed the atoms to 0.005 eV/Å without strain, and to 0.01 at each strain of the series. The saddle, to twice those forces, came from a minimum-mode search that tested its curvature and order once but not its ends, and was mostly followed by relaxations across that mode and our own Newton steps along it. HSE06 and PBEsol each moved the atoms again, without strain. Each method has its own lattice and elastic constants, and its cutoff's middle is 570 eV in r²SCAN, 510 eV in HSE06 and 510 eV in PBEsol. Each relaxed cell was searched for lower electronic states, with an open shell's net spin held. A strained one starts from the unstrained structure and magnetic order, so another form may come lower under strain. Dipoles come from the stress less the perfect supercell's, averaged over the defect's own symmetry.", "known_error": "This kind missed its check against measurements. The main methods missed five measured migration volumes, all small, by 93% of their mean size on average. Only one was in a host with a gap, germanium, where r²SCAN has the right sign but over twice the size. No saddle's anisotropy was checked. A migration volume can depend on the supercell's size, mostly in oxides and Ge. In r²SCAN a larger supercell changed 13 of 77 migration volumes by over 10% and 0.5 Å³, with a median of 19% among those. Ten of them were among the 32 in oxides, and two among the five in Ge.", "definitions": "Strain and stress are positive in tension. The conventional cell's a lies along x and its b in the plane of x and y, and tensors are listed as xx, yy, zz, yz, xz and xy. The elastic dipole is minus the formation energy's slope in the strain, with the atoms' chemical potentials fixed. The relaxation volume is that energy's slope in the pressure, where 1 Å³ is 6.24 meV/GPa. It's the crystal's change of volume at a fixed number of sites. An atom's listed neighbours are only its nearest, and may leave out bonds that are over about a tenth longer. The barrier is the saddle's energy over the lowest form's, which needn't lie beside it, and leaves out the defect's formation. The migration dipole is the saddle's less the mean over the lowest form's orientations, and a positive migration volume means that pressure raises the barrier. Under biaxial strain the crystal is a film on the named plane with a free face, and under uniaxial stress a bar along the named direction with free sides, both by linear elasticity. Slopes are for the printed orientation under each equivalent plane or direction. The series takes at each sign the one that lowers the energy most, as if the defect could turn, and does so for the form and the saddle separately, so it gives the easiest copy of this hop, which needn't be enough for long-range travel. The barrier's slopes hold only while a strain splits the lowest form's orientations by less than kT.", "notes": ["Another saddle on the path lay within 0.15 eV of this one, and could become the highest under strain.", "This charge needn't be the stable one at a given Fermi level.", "Without strain, one such path runs only along one line, or any equivalent one, and the search found none as low that spreads further.", "All the methods share a supercell and k-point that needn't have the host's symmetry. Where an unpaired electron has nearly equal orbitals to choose from, that can pick one or turn the dipole.", "At a volume change of +1.5% in r²SCAN, the lowest form may have changed its form, as an atom moved 0.34 Å.", "At a biaxial strain of -2% in r²SCAN, the lowest form may have changed its form, as an atom moved 0.35 Å.", "At a biaxial strain of +1% in r²SCAN, the lowest form may have changed its form, as an atom moved 0.31 Å.", "At a uniaxial strain of +1% in r²SCAN, the lowest form may have changed its form, as an atom moved 0.37 Å."], "host_crystal": {"space_group": "I4_1/amd", "a_b_c_Å": {"r²SCAN": [6.581, 6.581, 5.971], "HSE06": [6.591, 6.591, 5.958], "PBEsol": [6.582, 6.582, 5.965]}, "volume_per_atom_Å3": {"r²SCAN": 10.78, "HSE06": 10.78, "PBEsol": 10.77}, "bulk_modulus_GPa": {"r²SCAN": 235, "HSE06": 231, "PBEsol": 226}, "elastic_constants_in_r²SCAN_GPa": {"C11": 448, "C12": 69, "C13": 156, "C33": 501, "C44": 117, "C66": 53}, "band_gap_eV": {"r²SCAN": 5.99, "HSE06": 7.24, "PBEsol": 5.37}, "gap_under_pressure_meV_per_GPa": {"r²SCAN": 24.8, "HSE06": 24.6, "PBEsol": 22.8}}, "lowest_form": {"charge": 0, "net_spin_μB": 1, "structure_in_r²SCAN": {"point_group_within_0.04_Å": "1", "in_words": "One Ag lies between the sites, with 2 O at 2.17 to 2.19 Å, 3 O at 2.36 to 2.50 Å, 1 Si at 2.55 Å, 2 Hf at 2.61 to 2.63 Å and 1 Si at 2.73 Å. The host's other largest moves are O by 0.48 Å, O by 0.47 Å, O by 0.41 Å and O by 0.30 Å. The largest moments, in μB, are 0.22 on Hf, 0.19 on Ag and 0.19 on Hf.", "nearest_atoms_Å": ["Ag 0.00 0.00 0.00", "O -0.63 -1.98 0.62", "O -0.54 2.12 -0.05", "O 2.11 -0.32 -1.01", "O -1.79 -0.41 -1.52", "O 1.94 0.53 1.49", "Si -1.82 -1.71 -0.48", "Hf 1.79 1.82 -0.49", "Hf 1.79 -1.63 1.04", "Si -1.74 1.84 1.03"]}, "Bader_charges_and_volumes_in_r²SCAN": "Ag +0.28 e and 14.9 Å³; the perfect host's Hf +2.81 e and 9.4 Å³; the perfect host's O -1.53 e and 13.1 Å³; the perfect host's Si +3.32 e and 2.8 Å³", "elastic_dipole_eV": {"r²SCAN": [27.5, 20.6, 14.0, 0.8, -0.3, 1.3], "HSE06": [27.7, 20.2, 14.0, 1.0, -0.3, 1.4], "PBEsol": [22.1, 18.1, 12.7, 0.4, -0.6, 2.3]}, "relaxation_volume_Å3": {"r²SCAN": 14.8, "HSE06": 15.1, "PBEsol": 13.0}}, "saddle": {"charge": 0, "net_spin_μB": 1, "structure_in_r²SCAN": {"point_group_within_0.04_Å": "2", "in_words": "One Ag lies between the sites, with 4 O at 2.23 to 2.28 Å, 1 Si at 2.50 Å, 1 Hf at 2.59 Å and 2 Hf at 2.84 Å. The host's other largest moves are O by 0.49 Å, O by 0.49 Å, O by 0.34 Å and O by 0.34 Å. The largest moments, in μB, are 0.23 on Hf and 0.20 on Ag.", "nearest_atoms_Å": ["Ag 0.00 0.00 0.00", "O -1.88 -0.51 1.08", "O -0.51 -1.89 -1.08", "O -0.40 2.19 -0.49", "O 2.19 -0.40 0.49", "Si -1.76 -1.77 0.00", "Hf 1.83 1.83 0.00", "Hf 1.80 -1.62 -1.50", "Hf -1.61 1.80 1.50"]}, "Bader_charges_and_volumes_in_r²SCAN": "Ag +0.24 e and 15.0 Å³", "elastic_dipole_eV": {"r²SCAN": [22.4, 22.4, 13.6, -1.0, 1.0, 2.1], "HSE06": [22.6, 22.6, 13.7, -0.9, 0.9, 1.6], "PBEsol": [19.4, 19.4, 12.7, -0.8, 0.8, 2.7]}, "relaxation_volume_Å3": {"r²SCAN": 13.9, "HSE06": 14.3, "PBEsol": 12.6}}, "hop": {"largest_moves_between_its_ends": "Ag by (-0.1, 0.1, 0.8) Å", "barrier_eV": {"r²SCAN": 0.08, "HSE06": 0.08, "PBEsol": 0.02}, "migration_dipole_eV": {"r²SCAN": [-1.7, -1.7, -0.4, -1.0, 1.0, 2.1], "HSE06": [-1.4, -1.4, -0.3, -0.9, 0.9, 1.6], "PBEsol": [-0.7, -0.7, 0.0, -0.8, 0.8, 2.7]}, "migration_volume_Å3": {"r²SCAN": -1.0, "HSE06": -0.8, "PBEsol": -0.4}, "slopes_of_the_barrier": {"meV_per_%_of_biaxial_strain": {"(0 0 1)": {"r²SCAN": 31, "HSE06": 26, "PBEsol": 14}}, "meV_per_%_of_strain_under_uniaxial_stress": {"[1 0 0], [0 1 0]": {"r²SCAN": 15, "HSE06": 12, "PBEsol": 7}}}, "classical_rates_with_an_assumed_prefactor_of_1e13_per_s": {"at_400_°C": "A method's barrier is under 3 kT, so such a rate doesn't apply."}}, "agreement_of_the_methods": "Each of the defect's volumes and slopes has 3 methods. Of the 5 that aren't close to zero, they agree on every sign, and their range is a median 55% of the largest size. A repeat with r²SCAN in a larger supercell gave no value of the migration volume. A carrier spread, or the structure changed, so this state may depend on the supercell.", "series_in_r²SCAN": {"hydrostatic_pressure": {"volume_change_%": [-1.5, 0.0, 1.5], "pressure_GPa": [3.67, 0.0, -3.39], "lowest_form": {"change_in_formation_energy_meV": [322, 0, -331], "mean_distance_from_Ag_to_its_4_nearest_O_Å": [2.258, 2.278, 2.34]}, "saddle": {"change_in_formation_energy_meV": [305, 0, -306], "mean_distance_from_Ag_to_its_4_nearest_O_Å": [2.253, 2.256, 2.26]}, "barrier_eV": [0.064, 0.081, 0.106]}, "biaxial_strain_on_(0 0 1)": {"strain_%": [-2.0, -1.0, 0.0, 1.0, 2.0], "stress_GPa": [-9.27, -4.41, 0.0, 3.98, 7.53], "volume_change_per_unit_strain": 1.38, "lowest_form": {"change_in_formation_energy_meV": [744, 383, 0, -402, -807], "mean_distance_from_Ag_to_its_4_nearest_O_Å": [2.244, 2.253, 2.278, 2.336, 2.343]}, "saddle": {"change_in_formation_energy_meV": [705, 358, 0, -367, -741], "mean_distance_from_Ag_to_its_4_nearest_O_Å": [2.247, 2.251, 2.256, 2.264, 2.273]}, "barrier_eV": [0.042, 0.056, 0.081, 0.116, 0.146]}, "uniaxial_stress_along_[1 0 0]_unless_another_is_named": {"strain_%": [-1.0, 0.0, 1.0], "stress_GPa": [-4.13, 0.0, 3.83], "volume_change_per_unit_strain": 0.65, "lowest_form": {"direction": ["[0 1 0]", null, "[1 0 0]"], "change_in_formation_energy_meV": [146, 0, -241], "mean_distance_from_Ag_to_its_4_nearest_O_Å": [2.269, 2.278, 2.345]}, "saddle": {"change_in_formation_energy_meV": [168, 0, -176], "mean_distance_from_Ag_to_its_4_nearest_O_Å": [2.254, 2.256, 2.26]}, "barrier_eV": [0.103, 0.081, 0.146]}}, "run_times": ["r²SCAN relaxation and search for lower states of the perfect supercell, in the DFT code (180 atoms): 201 s on 16 vCPUs (AMD EPYC).", "r²SCAN relaxation and search for lower states, in the DFT code (181 atoms): 893 s on 16 vCPUs (AMD EPYC 9755).", "r²SCAN relaxations and searches for lower states under strain of the perfect supercell, in the DFT code, 4 runs (180 atoms): 239 to 641 s each on 16 vCPUs (AMD EPYC).", "r²SCAN relaxations and searches for lower states under strain, in the DFT code (181 atoms): 3,503 s on 16 vCPUs (Intel Xeon 6975P-C).", "r²SCAN saddle search and search for lower states, in the DFT code (181 atoms): 2,698 s on 16 vCPUs (Intel Xeon 6975P-C).", "r²SCAN saddle searches and searches for lower states under strain, in the DFT code (181 atoms): 3,076 s on 16 vCPUs (Intel Xeon 6975P-C).", "HSE06 relaxation and search for lower states of the perfect supercell, in the DFT code (180 atoms): 38 s on one H200.", "HSE06 relaxation and search for lower states, in the DFT code (181 atoms): 66 s on one H100.", "HSE06 saddle search and search for lower states, in the DFT code (181 atoms): 47 s on one H100.", "PBEsol relaxation and search for lower states of the perfect supercell, in the DFT code (180 atoms): 111 s on 8 vCPUs (AMD EPYC).", "PBEsol relaxation and search for lower states, in the DFT code (181 atoms): 869 s on 8 vCPUs (AMD EPYC 9755).", "PBEsol saddle search and search for lower states, in the DFT code (181 atoms): 479 s on 8 vCPUs (AMD EPYC 9755).", "r²SCAN relaxation and search for lower states of the perfect supercell, in the DFT code (360 atoms): 576 s on 32 vCPUs (AMD EPYC).", "r²SCAN relaxation and search for lower states, in the DFT code (361 atoms): 2,914 s on 32 vCPUs (AMD EPYC 9755).", "r²SCAN saddle search and search for lower states, in the DFT code (361 atoms): 1,768 s on 32 vCPUs (AMD EPYC 9755)."]}